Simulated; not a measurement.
{"formula": "Nb14MoRu", "space_group": "Cmmm", "property": "relaxed structure and formation energy", "method": {"name": "r²SCAN", "program": "dft", "known_error": "On alloys and other crystals with few anions or none in our tests, it missed measured formation enthalpies by 0.05 eV per atom and volumes by 1.5% on average. Its competing phases and elements may have used any of our builds. Put on one zero, their energies agreed within 0.13 meV per atom in nine of ten, but about one magnetic run in fifty ended in another state."}, "notes": ["A learned potential took the relaxation's first steps, and DFT finished it. No distortion of lower symmetry was looked for, except any that an order of spins or orbitals brings, so the crystal may be unstable against one.", "The hull is built from a list of measured and predicted phases of these elements, in the same method. Most of those were relaxed by a learned potential and then loosely by DFT, which in a few left the potential's cell as it was.", "In our tests the cohesive energies of 22 transition metals missed by 0.4 eV per atom on average, and a compound carries its elements' errors in proportion.", "The states at the Fermi level are averaged over about 0.1 eV.", "A label such as Nb1 counts that element's sites, in the structure's order.", "The formation energy is relative to bcc Nb, bcc Mo and hcp Ru.", "Our list of phases has no other structure of this formula, so none was compared."], "structure": {"cell": {"a": 6.518, "b": 9.267, "c": 9.284}, "sites": [["Nb", "2a", 0, 0, 0], ["Nb", "2b", 0.5, 0, 0], ["Nb", "4e", 0.25, 0.25, 0], ["Nb", "4f", 0.25, 0.25, 0.5], ["Nb", "8n", 0, 0.2499, 0.2502], ["Nb", "8o", 0.2504, 0, 0.2618], ["Mo", "2c", 0.5, 0, 0.5], ["Ru", "2d", 0, 0, 0.5]], "relaxed_in": "r²SCAN", "before_relaxation": {"source": "a calculated one from the Alexandria database", "space_group": "Cmmm", "cell": {"a": 6.553, "b": 9.348, "c": 9.271}, "sites": [["Nb", "2a", 0, 0, 0], ["Nb", "2b", 0.5, 0, 0], ["Nb", "4e", 0.25, 0.25, 0], ["Nb", "4f", 0.25, 0.25, 0.5], ["Nb", "8n", 0, 0.2498, 0.251], ["Nb", "8o", 0.2509, 0, 0.2603], ["Mo", "2c", 0.5, 0, 0.5], ["Ru", "2d", 0, 0, 0.5]]}}, "values": {"formation_energy_eV_per_atom": -0.087, "energy_above_hull_meV_per_atom": 5, "cohesive_energy_eV_per_atom": 6.46, "band_gap_eV": 0.0, "states_at_fermi_level_per_eV_per_atom": 1.02, "unenhanced_sommerfeld_coefficient_mJ_per_K2_per_mol_of_atoms": 2.41, "density_g_per_cm3": 8.87, "volume_Å3_per_atom": 17.52, "magnetic_order": "none", "dimensions_of_bonding": 3, "is_polar": false, "nearest_neighbours_Å": {"Nb–Mo": 2.75, "Nb–Ru": 2.75, "Nb–Nb": 2.83}, "neighbours": {"Nb1 and Nb2": "14 Nb at 2.83 to 3.28 Å", "Nb3": "14 Nb (8 at 2.83 to 2.84 and 6 at 3.26 to 3.36 Å)", "Nb4": "2 Ru at 2.83 Å, 2 Mo at 2.83 Å and 10 Nb (4 at 2.83, 4 at 3.20 and 2 at 3.26 Å)", "Nb5": "12 Nb (8 at 2.83 to 2.84 and 4 at 3.26 to 3.28 Å), 1 Ru at 3.28 Å and 1 Mo at 3.28 Å", "Nb6": "1 Mo at 2.75 Å, 1 Ru at 2.75 Å and 12 Nb at 2.83 to 3.36 Å", "Mo": "12 Nb (4 at 2.75, 4 at 2.83 and 4 at 3.28 Å) and 2 Ru at 3.26 Å", "Ru": "12 Nb (4 at 2.75, 4 at 2.83 and 4 at 3.28 Å) and 2 Mo at 3.26 Å"}, "lowest_mixture_of_other_formulas": [{"formula": "Nb8Ru", "space_group": "I4/mmm", "share_of_atoms": 0.562, "formation_energy_eV_per_atom": -0.13, "structure_is_from": "OQMD"}, {"formula": "Nb", "share_of_atoms": 0.25}, {"formula": "Nb2Mo", "space_group": "I4/mmm", "share_of_atoms": 0.188, "formation_energy_eV_per_atom": -0.1, "structure_is_from": "Alexandria"}], "energy_above_that_mixture_meV_per_atom": 5}, "notes_on_the_results": {"notes": ["The relaxed crystal is itself among the listed phases, one from Alexandria.", "No lower state came from starting with parallel or opposed spins."]}, "run_times": {"relaxation_and_ground_state": ["The learned potential PET-MAD, first guess at the structure, which DFT may not use (16 atoms): 22 s on 4 vCPUs (AMD EPYC).", "r²SCAN single point, 2 runs (16 atoms): 12 s (144 k-points, light settings) and 20 s (32 k-points, spin-polarised) on 4 vCPUs.", "r²SCAN single point, 18 runs: from 7 s to 29 s (both of those: 16 atoms, 144 k-points, spin-polarised, light settings) on 16 vCPUs, summing to 4.8 min.", "r²SCAN relaxation (16 atoms, 144 k-points, 6 steps): 13 s on 16 vCPUs (AMD EPYC).", "r²SCAN single point with band energies (16 atoms, 144 k-points, bands at 144 k-points): 19 s on 16 vCPUs (AMD EPYC).", "Together these used 89 vCPU-minutes."]}}